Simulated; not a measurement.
{"material": "amorphous La₄₉Hf₃₂Al₁₉ oxide", "family": "amorphous high-κ oxides", "design": {"base": "La", "second": "Al", "second_percent": 19, "third": "Hf", "third_percent": 32, "fourth": null, "fourth_percent": 0, "nitrogen": 0}, "nominal_atomic_percent": {"Al": 7.14, "Hf": 12.03, "La": 18.42, "O": 62.41}, "method": "One cell of this glass, which learned potentials quenched from the melt and DFT then relaxed. One cell's values scatter about the glass's. Springs kept the hot anions from pairing. So fast a quench leaves more disorder than a real glass has, and the composition may really crystallise or unmix. VASP then calculated the cells in r²SCAN+rVV10 at one k-point, without spin. A cell counts as relaxed if no force is over 0.15 eV/Å. A learned potential proposes how the ions follow a strain or a field, and directions in which it slides are pinned. That can leave one cell's modulus a fifth too high. The moduli are Voigt's averages, an upper bound. Neighbours are counted within 1.32 times the cation's usual distance to its three nearest anions, and their means are over the cations. The mean bond length averages each kind of bond's median. The formation energy is from the elements' crystals and molecules, whose runs had their own cutoff and k-meshes, with no correction. The electrons' responses are plain r²SCAN's. The spectrum is of independent electrons on a finer mesh, with the empty bands raised by HSE06's shift. Tauc's line is fitted where α is 30,000 to 200,000 per cm, and no gap is given where it ends well below the cells' lowest transitions. The index is at 633 nm, from ε∞ in a finite field, with that spectrum's dispersion.", "check_against_measurements": {"summary": "Against measurements on dense films and bulk glasses of oxides and oxynitrides, this method's mean error, and its root-mean-square error in a change, were: density 1% low and 5% (45 cases); Young's modulus 18% low and 21% (29 cases); index 1% high and 3% (34 cases); dielectric constant κ 3% low and 37% (76 cases); Tauc gap 13% low and 23% (31 cases, and 1 with no value). Over amorphous materials of all sorts, they were 1% high and 2% for 50 bond lengths, and 1% high and 13% for 53 coordination numbers. No formation energy or thermal conductivity was compared.", "properties": {"density": {"bar": "met", "least_change_taken_as_resolved": "12%"}, "Young's modulus": {"bar": "missed, with an error in a change of 21% (23% among films), against a bar of 11% and 64% for predicting no change", "least_change_taken_as_resolved": "26%"}, "refractive index": {"bar": "missed, with an error in a change of 4.1% among films, against a bar of 3.5% and 19% for predicting no change", "least_change_taken_as_resolved": "7%"}, "dielectric constant κ": {"bar": "missed, with an error in a change of 37% (45% among films), against a bar of 15% and 90% for predicting no change", "least_change_taken_as_resolved": "57%"}, "Tauc gap": {"bar": "missed, with an error in a change of 23%, against a bar of 9% and 39% for predicting no change", "least_change_taken_as_resolved": "26%"}, "mean bond length": {"bar": "missed, with an error in a change of 2.7% among films, against a bar of 2% and 22% for predicting no change", "least_change_taken_as_resolved": "4%"}, "mean coordination number": {"bar": "missed, with an error in a change of 13% (15% among films), against a bar of 10% and 69% for predicting no change", "least_change_taken_as_resolved": "17%"}}}, "known_limit": "In the comparison with measurements, five of nine films with much La or Zr had a calculated κ of 1.6 to 1.8 times the measured one, though two of LaLuO₃ had a third too little. So a rise in κ that comes from adding either may not be real.", "atoms_in_the_cell": {"Al": 7, "Hf": 12, "La": 19, "O": 63}, "density_g_per_cm3": 6.897, "youngs_modulus_gpa": 112.783, "mean_coordination": 6.421, "mean_bond_length_angstrom": 2.305, "formation_energy_ev_per_atom": -3.673, "bulk_modulus_gpa": 111.07, "shear_modulus_gpa": 42.375, "failures": [], "structure_from_the_learned_potential": {"cubic_cell_side_angstrom": 11.315, "positions_angstrom": {"Al": [[7.027, 1.667, 10.572], [9.054, 7.375, 3.091], [5.523, 3.398, 1.1], [4.779, 2.398, 3.766], [5.334, 4.946, 5.835], [6.812, 9.55, 1.89], [7.022, 9.758, 10.116]], "Hf": [[7.812, 4.105, 3.595], [3.192, 6.744, 9.613], [9.322, 7.777, 9.625], [3.16, 7.404, 1.953], [6.168, 7.594, 7.867], [7.425, 0.901, 3.807], [0.719, 5.22, 8.16], [1.566, 9.653, 10.729], [1.564, 11.041, 7.057], [0.266, 8.416, 7.397], [1.5, 0.907, 3.613], [4.969, 3.983, 9.187]], "La": [[0.09, 6.101, 0.713], [8.493, 9.883, 6.059], [10.619, 2.467, 5.988], [6.675, 6.28, 0.256], [4.025, 11.181, 1.562], [2.116, 3.939, 2.938], [9.966, 9.827, 1.306], [4.439, 11.116, 9.138], [10.131, 0.204, 9.399], [0.897, 9.016, 4.1], [2.981, 2.699, 6.74], [1.859, 2.454, 10.463], [9.435, 3.705, 9.714], [2.615, 6.52, 5.681], [5.937, 7.445, 4.068], [4.535, 10.333, 5.169], [7.25, 2.134, 6.898], [9.296, 5.981, 6.087], [10.491, 2.015, 1.538]], "O": [[5.146, 6.321, 9.261], [3.497, 7.857, 3.97], [11.116, 8.255, 10.773], [5.714, 1.783, 0.422], [3.865, 4.601, 4.96], [7.978, 10.728, 2.541], [1.734, 6.262, 2.766], [2.809, 11.309, 10.762], [6.521, 0.193, 5.671], [2.102, 1.578, 1.792], [10.635, 6.79, 8.296], [2.34, 9.121, 1.283], [4.982, 4.46, 11.13], [1.377, 4.347, 6.409], [8.521, 2.336, 2.896], [8.806, 9.761, 10.527], [5.431, 3.795, 7.144], [5.906, 9.414, 8.659], [1.854, 6.992, 8.06], [9.168, 6.052, 10.81], [7.937, 6.773, 7.724], [11.127, 10.014, 6.127], [9.234, 1.8, 7.967], [8.637, 7.998, 4.67], [0.442, 4.678, 9.994], [0.288, 2.606, 3.703], [6.858, 0.24, 9.554], [1.154, 1.02, 5.637], [0.115, 10.97, 0.04], [5.501, 9.504, 3.018], [5.036, 6.851, 1.805], [4.354, 3.345, 2.368], [3.18, 8.726, 9.783], [3.223, 2.026, 4.465], [10.591, 7.936, 2.482], [4.051, 2.241, 9.084], [6.086, 9.891, 0.334], [2.943, 4.693, 8.838], [3.548, 0.199, 7.006], [7.291, 7.896, 9.959], [0.886, 9.986, 8.726], [2.729, 10.619, 3.662], [9.623, 9.111, 8.023], [6.283, 8.718, 6.075], [8.662, 1.776, 11.151], [5.378, 0.806, 3.251], [2.498, 6.495, 0.131], [1.305, 1.43, 8.23], [9.068, 5.641, 3.247], [10.303, 4.316, 7.604], [8.882, 0.81, 5.234], [6.901, 4.325, 1.74], [7.753, 8.001, 1.994], [11.026, 2.145, 10.444], [0.462, 3.897, 1.262], [8.741, 3.747, 5.443], [6.723, 5.395, 4.856], [0.198, 7.229, 5.724], [6.882, 3.109, 9.418], [6.354, 2.772, 4.504], [11.297, 10.995, 3.018], [4.9, 6.539, 6.54], [2.191, 9.136, 6.317]]}}, "structure_relaxed_by_dft": {"cubic_cell_side_angstrom": 11.29, "positions_angstrom": {"Al": [[7.023, 1.665, 10.547], [9.037, 7.355, 3.066], [5.492, 3.393, 1.093], [4.767, 2.396, 3.752], [5.335, 4.93, 5.817], [6.784, 9.537, 1.857], [7.002, 9.739, 10.067]], "Hf": [[7.799, 4.09, 3.576], [3.182, 6.716, 9.606], [9.312, 7.758, 9.609], [3.159, 7.388, 1.96], [6.155, 7.575, 7.836], [7.407, 0.9, 3.789], [0.73, 5.204, 8.144], [1.553, 9.629, 10.719], [1.56, 11.015, 7.061], [0.28, 8.392, 7.387], [1.492, 0.906, 3.62], [4.974, 3.994, 9.158]], "La": [[0.088, 6.091, 0.727], [8.481, 9.863, 6.047], [10.592, 2.449, 5.984], [6.662, 6.271, 0.242], [4.002, 11.152, 1.569], [2.088, 3.943, 2.988], [9.927, 9.809, 1.313], [4.437, 11.115, 9.15], [10.096, 0.205, 9.396], [0.881, 8.987, 4.079], [2.971, 2.688, 6.74], [1.873, 2.457, 10.469], [9.426, 3.707, 9.689], [2.616, 6.501, 5.652], [5.949, 7.429, 4.044], [4.504, 10.287, 5.169], [7.216, 2.089, 6.897], [9.281, 5.96, 6.055], [10.484, 1.985, 1.533]], "O": [[5.135, 6.295, 9.24], [3.517, 7.861, 3.973], [11.098, 8.241, 10.747], [5.697, 1.778, 0.409], [3.871, 4.583, 4.932], [7.953, 10.711, 2.509], [1.73, 6.268, 2.816], [2.787, 11.289, 10.749], [6.499, 0.195, 5.654], [2.081, 1.574, 1.795], [10.619, 6.774, 8.285], [2.324, 9.095, 1.296], [4.947, 4.453, 11.103], [1.376, 4.342, 6.372], [8.512, 2.322, 2.88], [8.774, 9.736, 10.508], [5.432, 3.776, 7.121], [5.891, 9.409, 8.613], [1.851, 6.983, 8.05], [9.136, 6.041, 10.795], [7.905, 6.723, 7.684], [11.129, 10.011, 6.119], [9.203, 1.78, 7.951], [8.627, 7.995, 4.638], [0.44, 4.688, 9.984], [0.278, 2.597, 3.716], [6.865, 0.254, 9.499], [1.18, 1.034, 5.643], [0.106, 10.961, 0.062], [5.475, 9.497, 2.986], [5.038, 6.863, 1.781], [4.32, 3.337, 2.357], [3.172, 8.696, 9.784], [3.224, 2.001, 4.458], [10.574, 7.917, 2.459], [4.052, 2.246, 9.058], [6.053, 9.88, 0.301], [2.924, 4.679, 8.808], [3.546, 0.192, 7.011], [7.272, 7.883, 9.9], [0.883, 9.961, 8.725], [2.708, 10.59, 3.657], [9.605, 9.093, 8.005], [6.269, 8.688, 6.045], [8.66, 1.738, 11.125], [5.372, 0.813, 3.224], [2.49, 6.475, 0.154], [1.296, 1.432, 8.224], [9.058, 5.626, 3.226], [10.286, 4.302, 7.597], [8.866, 0.798, 5.219], [6.874, 4.313, 1.732], [7.74, 7.992, 1.97], [11.01, 2.16, 10.415], [0.456, 3.902, 1.282], [8.723, 3.735, 5.426], [6.724, 5.387, 4.842], [0.191, 7.208, 5.714], [6.879, 3.13, 9.426], [6.345, 2.77, 4.483], [11.258, 10.969, 3.029], [4.886, 6.509, 6.526], [2.2, 9.108, 6.322]]}}, "run_times": ["melt and quench on the learned potential PET-MAD-S 1.6 (with VASP's single points, to correct its pressure), 6 runs (96 to 101 atoms): 6,545 to 8,875 s each on 4 vCPUs (AMD EPYC).", "r²SCAN+rVV10 relaxation in VASP, 6 runs (96 to 101 atoms): 510 to 2,033 s each on 16 vCPUs (AMD EPYC, Intel Xeon).", "r²SCAN response to a field in VASP, 4 runs (101 atoms): 1,564 to 4,032 s each on 16 vCPUs (AMD EPYC, Intel Xeon).", "r²SCAN+rVV10 force constants in VASP, 4 runs (101 atoms): 1,406 to 2,608 s each on 16 vCPUs (AMD EPYC, Intel Xeon).", "r²SCAN+rVV10 elastic constants in VASP, 6 runs (96 to 101 atoms): 2,018 to 4,802 s each on 16 vCPUs (AMD EPYC).", "HSE06 levels in VASP, 4 runs (101 atoms): 333 to 442 s each on 16 vCPUs (AMD EPYC, Intel Xeon).", "r²SCAN optical spectrum in VASP, 4 runs (101 atoms): 1,280 to 1,526 s each on 16 vCPUs (AMD EPYC)."]}